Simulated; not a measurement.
{"title": "On GaN(0001), with three Cl for every four top Ga atoms, one Ga atom takes 2 Me₂amd in exchange for the surface's halide", "sort": "ligand exchange", "process": "A model of a step in thermal atomic layer etching. Materials and reagents are varied systematically, so this pair needn't be a known or workable etch.", "surface": "GaN(0001), with three Cl for every four top Ga atoms. The reacting atom is one of the top Ga atoms, chosen for its bonds to Cl. It starts with 3 N and 2 Cl as neighbours, of which no Cl is terminal.", "notation": "Each energy is that of its equation's right side less the left, so it's negative where energy is released. What isn't in square brackets is a gas. Me₂amd is N,N'-dimethylacetamidinate.", "series": [{"series": "On chlorides, heavier halides and chlorinated surfaces, a metal atom takes 2 Me₂amd in exchange for the surface's halide", "what_changes": "the surface", "here": "GaN(0001), with three Cl for every four top Ga atoms"}, {"series": "On GaN(0001), with three Cl for every four top Ga atoms, one Ga atom takes 2 of an anionic ligand in exchange for the surface's halide", "what_changes": "the ligand", "here": "Me₂amd"}, {"series": "On GaN(0001), with three Cl for every four top Ga atoms, one Ga atom takes one Me₂amd after another", "what_changes": "their number", "here": 2}], "method": {"slab": "The slab was cut from the bulk crystal, with 4 bilayers, and H on three in four of the back's N atoms, which fills its bands. The lowest 2 bilayers and those H are held. For this record DFT relaxed all but the 57 held atoms of the slab's 114 (Ga₄₈N₄₈H₉Cl₉), in a periodic cell of 11.01 by 11.01 Å at 120° (1.05 nm²) that is 32.5 Å high.", "dft": "Plane-wave PAW DFT in our DFT code, with a cutoff of 570 eV (around which the plane waves fade out), a 2×2 mesh of k-points shifted from Γ by 0.5 and 0.5 of a step, Gaussian smearing of 0.02 eV and a dipole correction. Each gas is one molecule in a box, at the same cutoff. Structures were converged on r²SCAN+rVV10's own forces, to 0.03 eV/Å unless a doubt says otherwise, by our optimiser, in which a learned potential only chooses the next point. Each energy is then a single point with a search for lower electronic states, magnetic ones included. The values in HSE06-D3(BJ), rev-vdW-DF2, RPBE and ωB97M-V are such single points on r²SCAN+rVV10's structures, and not those methods' own minima or saddles. RPBE has no dispersion term, so can put a state that dispersion binds, as it does a large adsorbed molecule, far too high.", "search": "Each changed surface was searched with the potential PET-MAD-S 1.6, learned from r²SCAN without spin, with D3(BJ) added, in 144 to 528 relaxations from random starts, short hot dynamics, ligands placed anew and hops of anions. Only forms in which every ligand is whole and bonded to the reacting atom, and no other metal atom has moved by over 1.6 Å, were counted. Those counts include a deeper search, from new starts and with more moves of anions, for the surface with 2 Me₂amd on its Ga atom and 2 Cl fewer. Molecules' shapes and spins were searched with the learned potential OrbMol-v2. DFT relaxed the lowest one or few of each, and its own lowest is given. A lower form may exist."}, "known_errors": ["This sort missed our check against the temperatures at which chlorosilanes and TiCl₄ begin to etch fluoride powders, which tests only an order. Over 17 cases, the energy of an atom's whole removal from one flat face in r²SCAN+rVV10 put 28 of 38 like pairs (74%) in the measured order, where the mark was 75% and chance gives 50%. Those cases rest on seven slabs, and no other ligand or sort of surface was tested.", "A search with twice the effort and another seed led DFT to a form of one of the changed surfaces over 0.1 eV lower in 11 of 46 repeated cases (by up to 1.33 eV). Those repeats were made without any deeper search. On halides, slabs with 1.5 to 2.1 times the atoms changed 12 cases' energies by 0.076 eV on average (2.1% of their mean size), and by at most 0.22. VASP, on the same structures and where it found the same total moments, changed 26 cases' energies by 0.035 eV on average (1.3% of their mean size), and by at most 0.18. A finer k-mesh changed 24 cases' energies by 0.007 eV on average (0.2% of their mean size), and by at most 0.08.", "With two or more ligands on the atom, one search alone can miss a far lower form. ", "Molecules and crystals passed our check of the changes between like cases, against measured or tabulated enthalpies, which include the vibrations that these energies lack. r²SCAN+rVV10's mean errors, with their shares of the enthalpies' mean size, were 0.17 eV (5%) for 19 sublimations of halides, 0.10 eV (9%) for 13 gaseous dimers and adducts, 0.31 eV (33%) for 9 gas reactions that each exchange two to four F for Cl (half of it from InF₃ alone) and 0.33 eV (35%) for 4 reactions that form gaseous acetylacetonates. In the first two groups its values mostly lie above the enthalpies. On r²SCAN+rVV10's structures the four shares were 4, 8, 50 and 52% in HSE06-D3(BJ); 11, 10, 39 and 46% in rev-vdW-DF2; 43, 42, 41 and 53% in RPBE; 4, 5, 35 and 24% in ωB97M-V.", "Energies are electronic ones, extrapolated to no smearing, with no zero-point, thermal or entropy terms and no spin–orbit coupling. They hold for this slab and coverage, and the slab's size wasn't varied for this case.", "These are differences between minima. No barrier was calculated, nor any decomposition of the ligands, and each gas is the one written molecule, though some would condense or form larger ones."], "doubts": ["The slab is undoped, so the field of the crystal's spontaneous polarisation isn't screened by carriers."], "values": [{"quantity": "energy to take up the last ligand from its acid", "definition": "[the surface with 1 Me₂amd on its Ga atom and 1 Cl fewer] + H(Me₂amd) → [the surface with 2 Me₂amd on its Ga atom and 2 Cl fewer] + HCl", "eV": {"r²SCAN+rVV10": 2.88, "HSE06-D3(BJ)": 3.14, "rev-vdW-DF2": 2.72, "RPBE": 2.27, "ωB97M-V": 3.07}, "agreement": "The 4 methods with dispersion agree on the sign, and span 0.42 eV, or 15% of r²SCAN+rVV10's value. RPBE, without dispersion, has the same sign as r²SCAN+rVV10."}], "notes": ["With 1 Me₂amd, 2 of the surface's own Cl have gone to new sites, and that state's energy includes this, on which the methods can differ much.", "In the search for the surface with 2 Me₂amd on its Ga atom and 2 Cl fewer, the learned potential met a form 2.65 eV below its own lowest, in which a ligand broke up or bonded to another atom than a metal's, and which DFT didn't calculate. That form was passed over, so the state may be metastable.", "With 2 Me₂amd, the Ga atom has moved 5.5 Å from its site, and is already partly removed, with no bond left to the N of the crystal."], "states": {"about": "All of these are r²SCAN+rVV10's, unless a key names another method. An atom's number is its place in the cell, and a bonded neighbour is any atom within about 1.3 times the sum of the covalent radii. A slab's gap and edges are those of the whole thin slab at its k-points, surface states and underside included, so they aren't the material's own. Those points omit Γ, so they can overstate even the slab's gap, and serve only to compare states. The dipole is the whole cell's, and is positive where its positive end is on top. Numbers differ from state to state. Positions are those of the reacting atom, its ligands and their bonded neighbours, or of the atoms around a vacancy, with the vacuum along +z.", "each": [{"state": "the starting surface", "formula": "Ga₄₈N₄₈H₉Cl₉", "bonded_neighbours_Å": {"Ga90": "N74 1.95, N78 1.97, N81 1.98, Cl111 2.58, Cl107 2.64"}, "bonds_that_tie_it_to_the_surface_Å": {"Ga90": [1.95, 1.97, 1.98, 2.58, 2.64]}, "bader_charges_e": {"Ga90": 1.68}, "gap_eV": {"r²SCAN+rVV10": 3.03, "HSE06-D3(BJ)": 3.75}, "band_edges_from_the_vacuum_eV": {"r²SCAN+rVV10": {"highest_filled": -7.92, "lowest_empty": -4.89}, "HSE06-D3(BJ)": {"highest_filled": -8.5, "lowest_empty": -4.75}}, "dipole_e_Å": -2.03, "positions_Å": "N74 3.71 -0.10 14.73; N78 3.63 3.10 14.79; N81 6.39 1.68 14.70; Ga90 4.57 1.50 15.44; Cl107 2.76 0.96 17.29; Cl111 6.00 0.35 17.26"}, {"state": "the surface with 1 Me₂amd on its Ga atom and 1 Cl fewer", "formula": "Ga₄₈C₄H₁₈N₅₀Cl₈", "other_starts_relaxed_by_dft_lie_higher_by_eV": [0.04, 0.16, 0.17], "bonded_neighbours_Å": {"Ga90": "N114 1.93, N78 1.94, N74 1.97, N81 1.97"}, "bonds_that_tie_it_to_the_surface_Å": {"Ga90": [1.94, 1.97, 1.97]}, "ligands'_bonds_to_metal_atoms_Å": ["Me₂amd: N114–Ga90 1.93, N118–Ga88 1.94"], "rise_from_its_starting_place_Å": 0.01, "bader_charges_e": {"Ga90": 1.7, "N114": -1.34, "N118": -1.32, "sum over the ligands": -0.44}, "gap_eV": {"r²SCAN+rVV10": 2.08, "HSE06-D3(BJ)": 2.8}, "dipole_e_Å": -1.6}, {"state": "the surface with 2 Me₂amd on its Ga atom and 2 Cl fewer", "formula": "Ga₄₈C₈H₂₇N₅₂Cl₇", "other_starts_relaxed_by_dft_lie_higher_by_eV": [0.05, 0.24, 0.24, 0.43, 0.44], "bonded_neighbours_Å": {"Ga90": "N128 1.96, N117 2.03, N132 2.06, N113 2.09, Cl111 2.42, Cl108 2.43, C130 2.42, C115 2.49"}, "bonds_that_tie_it_to_the_surface_Å": {"Ga90": [2.42, 2.43]}, "ligands'_bonds_to_metal_atoms_Å": ["Me₂amd: N113–Ga90 2.09, N113–Ga94 2.09, N117–Ga90 2.03", "Me₂amd: N128–Ga90 1.96, N132–Ga90 2.06"], "rise_from_its_starting_place_Å": 3.34, "bader_charges_e": {"Ga90": 1.78, "N113": -1.23, "N117": -1.34, "N128": -1.34, "N132": -1.32, "sum over the ligands": -0.94}, "gap_eV": {"r²SCAN+rVV10": 1.93, "HSE06-D3(BJ)": 2.69}, "band_edges_from_the_vacuum_eV": {"r²SCAN+rVV10": {"highest_filled": -4.19, "lowest_empty": -2.26}, "HSE06-D3(BJ)": {"highest_filled": -4.74, "lowest_empty": -2.05}}, "dipole_e_Å": -0.49, "positions_Å": "Ga90 7.73 4.58 18.78; Ga94 7.31 3.14 15.42; Cl108 9.87 4.49 17.64; Cl111 6.96 6.51 17.54; N113 6.80 3.27 17.45; C114 5.31 3.39 17.44; C115 7.14 2.20 18.32; C116 6.58 0.85 18.14; N117 7.86 2.62 19.29; C118 8.42 1.79 20.33; H119 5.05 4.45 17.30; H120 4.89 3.12 18.42; H121 4.84 2.75 16.69; H122 5.85 0.83 17.33; H123 7.38 0.13 17.94; H124 6.07 0.51 19.04; H125 8.14 0.74 20.21; H126 8.07 2.15 21.30; H127 9.51 1.87 20.29; N128 8.46 5.62 20.27; C129 9.67 6.28 20.68; C130 7.25 5.85 20.79; C131 7.01 6.82 21.89; N132 6.31 5.16 20.16; C133 4.90 5.41 20.36; H134 10.49 5.92 20.05; H135 9.92 6.07 21.72; H136 9.61 7.37 20.54; H137 6.12 6.56 22.47; H138 7.87 6.89 22.55; H139 6.85 7.81 21.45; H140 4.32 4.65 19.84; H141 4.60 6.38 19.96; H142 4.62 5.37 21.42"}, {"state": "H(Me₂amd)", "formula": "C₄H₁₀N₂", "other_starts_relaxed_by_dft_lie_higher_by_eV": [0.05], "bonded_neighbours_Å": {"H1": "N2 1.00"}, "bader_charges_e": {"H1": 0.39, "N6": -1.24}}, {"state": "HCl", "formula": "HCl", "bonded_neighbours_Å": {"H1": "Cl2 1.28"}, "bader_charges_e": {"H1": 0.29, "Cl2": -0.29}}]}, "run_times": ["r²SCAN+rVV10 relaxation in our DFT code, with the learned potential PET-MAD choosing the steps, 11 runs (114 to 142 atoms): 104 to 649 s each on 16 vCPUs (AMD EPYC, Intel Xeon).", "r²SCAN+rVV10 single point in our DFT code, with a search for lower electronic states, 11 runs (114 to 142 atoms): 192 to 401 s each on 16 vCPUs (AMD EPYC, Intel Xeon, Intel Xeon 6975P-C).", "search for low forms with the learned potential PET-MAD and D3(BJ), 4 runs (114 to 142 atoms): 1,994 to 6,356 s each on 16 vCPUs (AMD EPYC).", "rev-vdW-DF2 single point in our DFT code, with a search for lower electronic states, 3 runs (114 to 142 atoms): 173 to 292 s each on 16 vCPUs (Intel Xeon, Intel Xeon 6975P-C).", "RPBE single point in our DFT code, with a search for lower electronic states, 3 runs (114 to 142 atoms): 128 to 222 s each on 16 vCPUs (AMD EPYC, Intel Xeon, Intel Xeon 6975P-C).", "HSE06-D3(BJ) single point in our DFT code, with a search for lower electronic states, 3 runs (114 to 142 atoms): 27 to 36 s each on one H100.", "ωB97M-V single point in our DFT code, with a search for lower electronic states, 3 runs (114 to 142 atoms): 74 to 78 s each on one H100.", "search for a molecule's low forms with the learned potential OrbMol-v2, 2 runs (2 to 16 atoms): 9 to 80 s each on 8 vCPUs (AMD EPYC).", "r²SCAN+rVV10 relaxation of a molecule in our DFT code, with the learned potential OrbMol-v2 choosing the steps, 3 runs (2 to 16 atoms): 13 to 30 s each on 16 vCPUs (AMD EPYC).", "r²SCAN+rVV10 single point of a molecule in our DFT code, with a search for lower electronic states, 3 runs (2 to 16 atoms): 37 to 47 s each on 8 vCPUs (AMD EPYC).", "rev-vdW-DF2 single point of a molecule in our DFT code, with a search for lower electronic states, 2 runs (2 to 16 atoms): 21 to 47 s each on 8 vCPUs (AMD EPYC).", "RPBE single point of a molecule in our DFT code, with a search for lower electronic states, 2 runs (2 to 16 atoms): 9 to 29 s each on 8 vCPUs (AMD EPYC).", "HSE06-D3(BJ) single point of a molecule in our DFT code, with a search for lower electronic states (16 atoms): 27 s on 16 vCPUs (AMD EPYC).", "ωB97M-V single point of a molecule in our DFT code, with a search for lower electronic states (16 atoms): 129 s on 16 vCPUs (AMD EPYC).", "HSE06-D3(BJ) single point of a molecule in our DFT code, with a search for lower electronic states (2 atoms): 17 s on 8 vCPUs (AMD EPYC).", "ωB97M-V single point of a molecule in our DFT code, with a search for lower electronic states (2 atoms): 60 s on 8 vCPUs (AMD EPYC)."]}